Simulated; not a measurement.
{"formula": "Ca4PdAu", "space_group": "P4/mmm", "property": "plasma frequency and Fermi velocity", "method": {"name": "r²SCAN", "program": "The DFT code and BoltzTraP2 26.3.1", "known_error": "In our tests on 28 metals, its plasma frequencies missed the measured ones by 13% in the median and were mostly too high, most of all in the magnets Fe and FeSn, at 1.7 and 2.6 times the measured."}, "notes": ["BoltzTraP2 interpolated the bands from 126 irreducible k-points. The sums over the Fermi surface are at 300 K, without spin–orbit coupling. The plasma frequency is Drude's, unscreened. All electrons are taken to have one mean free path λ, which isn't calculated. Correlations that make electrons heavier are left out."], "caution": "The crystal's structure or ground state is in some doubt; see the notes after the results.", "values": {"plasma_frequency_eV": 3.24, "rms_fermi_velocity_1e5_m_per_s": 5.34, "resistivity_times_mean_free_path_1e-16_ohm_m2": 25.7, "lowest_plasma_frequency_eV": 3.19, "highest_plasma_frequency_eV": 3.33, "resistivity_times_mean_free_path_along_best_axis_1e-16_ohm_m2": 25.1, "resistivity_times_mean_free_path_along_worst_axis_1e-16_ohm_m2": 26.0}, "structure": {"cell": {"a": 5.021, "c": 7.122}, "sites": [["Ca", "4i", 0, 0.5, 0.2464], ["Pd", "1a", 0, 0, 0], ["Au", "1d", 0.5, 0.5, 0.5]], "relaxed_in": "r²SCAN", "starting_structure": "a calculated one from the Alexandria database"}, "ground_state": {"method": "r²SCAN", "program": "dft", "energy_above_hull_meV_per_atom": 55, "magnetic_order": "none"}, "notes_on_the_results": {"notes": ["The plasma frequency is 3.19 eV in the ab plane and 3.33 along c, with a root mean square of 3.24. On their own k-mesh, these sums have 0.42 states per eV and atom at the Fermi level.", "The resistivity times λ is 26.0 × 10⁻¹⁶ Ω m² in the ab plane and 25.1 along c, with a harmonic mean of 25.7.", "The remaining notes are on the crystal's structure and ground state.", "Another structure of this formula, one from Alexandria in space group C2/c, lies 37 meV per atom below the crystal."]}, "run_times": {"this_property": ["r²SCAN single point with band energies, 2 runs (6 atoms, 256 k-points): 12 s (bands at 50 k-points) and 22 s (bands at 126 k-points) on 4 vCPUs.", "r²SCAN single point with band energies (6 atoms, 256 k-points, bands at 320 k-points): 9 s on 16 vCPUs (AMD EPYC).", "BoltzTraP2, band interpolation and Boltzmann transport, 2 runs (6 atoms, 5 bands): 4 s (50 irreducible k-points) and 4 s (126 irreducible k-points) on 4 vCPUs (AMD EPYC).", "Together these used 5.2 vCPU-minutes."]}}